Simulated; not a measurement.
{"material": "amorphous Al₇₉P₂₁ oxide", "nominal_atomic_percent": {"Al": 29.15, "O": 63.1, "P": 7.75}, "how_its_cells_were_made": "The learned potential PET-MAD-S 1.6 cooled 6 melts of about 103 atoms (starting temperature 3100 to 3500 K) at 69 to 77 K/ps, with its pressure corrected to DFT's, to 45% of their starting temperature, and then to 300 K in a few ps. VASP, in r²SCAN+rVV10 without spin, then relaxed each glass's atoms and volume at 0 K. Springs kept the hot anions from pairing. So fast a quench leaves more disorder than a real glass has, and the composition may really crystallise or unmix.", "cell": "Number 3 of 6. One cell's values scatter about the glass's.", "atoms_in_the_cell": {"Al": 30, "O": 65, "P": 8}, "structure": {"method": "A learned potential's quench, last relaxed in r²SCAN+rVV10 by our DFT code.", "cubic_cell_side_angstrom": 10.588, "positions_angstrom": {"Al": [[1.76, 3.49, 7.08], [8.13, 8.78, 10.58], [8.73, 6.77, 2.82], [2.45, 0.29, 9.78], [6.02, 5.11, 10.02], [10.46, 2.06, 10.34], [8.1, 7.16, 8.11], [0.15, 5.06, 3.31], [6.8, 5.06, 7.07], [5.06, 0.99, 4.64], [9.28, 3.42, 7.24], [2.65, 1.26, 5.52], [9.11, 5.99, 0.2], [5.89, 5.12, 3.94], [9.57, 2.1, 2.36], [10.3, 10.21, 0.4], [7.46, 3.13, 0.27], [5.11, 7.15, 6.04], [4.15, 3.01, 10.51], [8.94, 9.81, 3.12], [3.49, 6.49, 10.53], [3.61, 5.34, 7.88], [4.13, 0.88, 7.83], [0.87, 8.04, 3.88], [8.86, 6.32, 5.79], [2.9, 5.86, 4.96], [10.42, 2.12, 4.82], [9.3, 0.48, 8.26], [3.0, 8.26, 7.74], [6.25, 7.0, 1.67]], "O": [[5.43, 2.15, 7.63], [2.7, 2.04, 7.1], [6.53, 1.78, 4.98], [5.38, 10.49, 3.36], [2.14, 5.4, 0.32], [0.72, 0.55, 9.65], [0.8, 8.75, 5.45], [2.78, 10.22, 0.81], [5.58, 10.48, 8.46], [4.12, 0.38, 5.96], [9.91, 5.78, 1.85], [3.41, 2.86, 1.61], [10.41, 5.2, 9.82], [4.32, 4.51, 9.38], [0.06, 1.09, 1.33], [5.09, 5.47, 6.93], [5.44, 8.26, 2.49], [7.4, 8.79, 7.8], [7.45, 9.13, 3.74], [5.77, 3.48, 0.42], [1.82, 4.45, 8.59], [3.68, 2.04, 4.06], [1.15, 3.22, 0.01], [1.35, 6.32, 4.02], [1.97, 8.97, 2.88], [9.39, 0.85, 3.67], [3.25, 7.33, 6.19], [0.75, 8.79, 0.7], [7.15, 6.66, 6.14], [8.9, 5.16, 7.09], [6.89, 4.22, 5.14], [8.81, 9.76, 1.39], [0.25, 3.25, 6.32], [7.11, 1.9, 9.61], [6.84, 5.96, 8.64], [5.03, 8.19, 7.74], [3.61, 1.62, 9.59], [7.77, 0.97, 7.42], [2.71, 4.3, 3.61], [6.38, 8.7, 10.0], [9.75, 2.26, 8.6], [2.68, 4.78, 6.36], [1.13, 1.04, 4.92], [7.43, 3.41, 7.69], [9.78, 8.22, 3.35], [3.22, 6.83, 8.84], [3.03, 10.0, 8.34], [9.55, 7.65, 6.77], [5.13, 3.78, 3.13], [8.94, 7.39, 9.64], [7.72, 4.88, 0.11], [6.99, 6.06, 3.0], [5.18, 6.25, 0.52], [8.76, 2.66, 5.51], [9.03, 2.69, 0.76], [3.04, 7.77, 1.0], [4.62, 6.12, 4.5], [7.93, 7.38, 1.24], [7.88, 2.94, 3.15], [1.14, 8.25, 7.84], [9.02, 10.09, 9.67], [10.54, 3.28, 3.39], [9.36, 5.79, 4.26], [5.43, 8.61, 5.02], [10.12, 10.09, 7.07]], "P": [[1.2, 4.61, 10.01], [3.68, 3.29, 3.04], [0.15, 8.72, 6.82], [5.91, 9.09, 3.68], [6.07, 9.06, 8.51], [2.15, 8.94, 1.35], [7.52, 2.86, 4.61], [6.86, 1.99, 8.11]]}}, "density": {"method": "The volume that VASP's r²SCAN+rVV10 gave after the learned potential's quench.", "known_error": "It was 4% from the measured density (root mean square) in 45 oxide glasses and dense films.", "g_per_cm3": 2.93}, "thermal_conductivity": {"method": "Calculated by the harmonic theory of Allen and Feldman, in r²SCAN+rVV10 without spin, by our plane-wave PAW DFT code. That relaxed the cell's atoms again at its volume, to 0.003 eV/Å, and found its force constants by perturbation theory, at 500 eV and Γ. They were interpolated to 4×4×4 wavevectors, with the long-ranged forces of the Born charges. A mode's diffusivity sums its couplings to the others by the heat flux, and we gave that sum's delta function a Gaussian's standard deviation of 1.5 meV, which is four spacings of the lower half of the modes. The modes have Bose–Einstein statistics, and the structure is frozen at every temperature. Anharmonicity, the long free paths of sound waves, any electrons' heat and a film's interfaces are left out.", "known_error": "It usually reads low, and it failed its check on films. For about 55 bulk oxide glasses at room temperature, it gave a median 0.8 of the measured value, and 0.65 to 1.1 for eight in ten. About a quarter of those were measured as diffusivities, which we multiplied by our own heat capacities. For 19 oxide and nitride films the median was 0.8 too, but that range was 0.5 to 1.6, and it predicted the changes between one laboratory's films no better than assuming none. In–Zn and In–Ga–Zn oxides read 0.45 to 0.75, and no oxide of Hf or Zr could be checked. Other temperatures are nearly unchecked, and the cold values can be much lower still, as Si₃N₄'s was at 100 K.", "at_300_k_w_per_m_k": 1.14, "along_x_y_and_z_at_300_k_w_per_m_k": [1.19, 1.18, 1.06], "by_temperature_w_per_m_k": {"100 K": 0.471, "150 K": 0.716, "200 K": 0.904, "250 K": 1.04, "300 K": 1.14, "400 K": 1.28, "500 K": 1.35, "600 K": 1.4}}, "dielectric_response": {"method": "Perturbation theory in r²SCAN+rVV10 by our DFT code, on a shifted 2×2×2 mesh, with the ions' part from the harmonic modes at Γ. One soft mode can dominate that part in a cell.", "known_error": "These weren't themselves checked against measurements. In 356 oxide cells both constants were a median 2% above those of a method in VASP, whose static constant erred by about 25% against measured oxides. That one was 1.6 to 1.8 times too high for five of nine films with much La or Zr, and only 0.4 to 0.6 of the four highest measured constants, those of Nb₂O₅, SrTa₂O₆, LaLuO₃ and a bismuth borate.", "electronic_dielectric_constant": 2.6, "static_dielectric_constant": 7.27, "mean_born_charges_e": {"Al": 2.78, "O": -1.72, "P": 3.54}}, "run_times": ["r²SCAN+rVV10 relaxation, perturbation theory with a field and Allen–Feldman sums in our DFT code (103 atoms): 390 s on 16 vCPUs (AMD EPYC)."]}